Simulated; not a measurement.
{"formula": "SrV3O7", "space_group": "Pmmn", "property": "altermagnetism and spin splitting", "method": {"name": "r²SCAN+U (U = 1 eV on V)", "program": "dft", "known_error": "Its classing of a given order agreed with a second analysis for all 137 antiferromagnets in our tests, so it is as sure as the calculated order and structure."}, "notes": ["In the calculated order, spins are opposed in all of the V2–V2 pairs at 2.97 Å and in none of the V1–V2 pairs at 3.03 Å. An element's sites are numbered as they come in the structure. The real crystal's pattern can be another.", "The remaining notes are on the crystal's structure and ground state.", "r²SCAN+U can choose the wrong magnetic order, or give one to a crystal that really has none.", "A U can give moments to a compound with one d electron that really has none, as it does the metal SrVO₃, and VO₂, whose ions really pair."], "structure": {"origin_choice": 2, "cell": {"a": 5.271, "b": 10.495, "c": 5.4}, "sites": [["Sr", "2a", 0.25, 0.25, 0.1446], ["V", "2b", 0.25, 0.75, 0.4094], ["V", "4e", 0.25, 0.0167, 0.622], ["O", "2b", 0.25, 0.75, 0.1084], ["O", "4e", 0.25, 0.049, 0.9143], ["O", "8g", 0.0132, 0.6205, 0.5385]], "relaxed_in": "r²SCAN+U (U = 1 eV on V)", "starting_structure": "a measured one from the Crystallography Open Database"}, "values": {"is_altermagnet": false, "largest_spin_moment_within_a_sphere_μB": 0.71, "best_other_order_less_best_altermagnet_meV_per_magnetic_atom": -2.7}, "ground_state": {"method": "r²SCAN+U", "program": "dft", "energy_above_hull_meV_per_atom": 10, "magnetic_order": "antiferromagnetic"}, "notes_on_the_results": {"notes": ["It isn't an altermagnet, since an inversion takes one spin's atoms to the other's, which makes the two spins' bands the same at every k-point. Of the orders that were searched, the best altermagnet lies 2.7 meV per V higher. That compares the best order of each sort on the structure and k-points of the search's rougher runs, and so leaves out what each gains by relaxing."]}}